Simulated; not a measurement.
{"formula": "LaBi3Mn4O12", "space_group": "Pm", "property": "magnetic ground state among collinear orders", "method": {"name": "r²SCAN", "program": "dft", "known_error": "On oxides and halides that come out as metals without a U in our tests, it told rightly whether a magnet has a net moment or is an antiferromagnet in 25 of 44, and gave moments to 32 of 38 that have no magnetic order. Its competing phases and elements may have used any of our builds. Put on one zero, their energies agreed within 0.13 meV per atom in nine of ten, but about one magnetic run in fifty ended in another state."}, "notes": ["The moments are spins alone, and a site's is that within a sphere whose radius is about 0.4 of its atom's shortest bond.", "A label such as Mn1 counts that element's sites, in the structure's order.", "The values with spin–orbit coupling rest on a further run, with no atom moved and the spins started along c. All the others leave it out.", "The polarisation is averaged over about 0.1 eV.", "Without a U, r²SCAN can turn an insulating oxide or halide with moments into a metal.", "r²SCAN can give a metal moments that are too large, or that the real one lacks, and can choose the wrong order."], "caution": "Some of these results are doubtful; see the notes after them.", "structure": {"cell": {"a": 5.45, "b": 7.797, "c": 5.616, "beta": 90.69}, "sites": [["La", "1a", -0.0061, 0, -0.0259], ["Bi", "1a", 0.4778, 0, 0.4797], ["Bi", "1b", 0.4912, 0.5, 0.381], ["Bi", "1b", 0.9767, 0.5, 0.879], ["Mn", "2c", 0.4839, 0.2509, 0.9324], ["Mn", "2c", 0.9851, 0.2511, 0.4324], ["O", "1a", 0.552, 0, 0.9124], ["O", "1a", 0.8968, 0, 0.417], ["O", "1b", 0.0718, 0.5, 0.4538], ["O", "1b", 0.3978, 0.5, 0.9619], ["O", "2c", 0.1892, 0.2149, 0.7261], ["O", "2c", 0.2758, 0.2056, 0.2326], ["O", "2c", 0.695, 0.2923, 0.6352], ["O", "2c", 0.7821, 0.2911, 0.1364]], "relaxed_in": "r²SCAN", "starting_structure": "a calculated one from the Alexandria database"}, "values": {"magnetic_order": "ferromagnetic", "kind_of_order_is_decided_in_this_method": false, "net_moment_μB_per_formula_unit": 16.0, "magnetisation_T": 0.78, "site_moments_μB": {"Mn1": 3.47, "Mn2": 3.35, "O6": 0.03, "O7": 0.03}, "spin_polarisation_at_fermi_level_percent": 100, "whole_band_gap_of_the_insulating_spin_eV": 2.87, "with_spin_orbit": {"sizes_of_spin_moments_μB": {"Mn": {"from": 3.35, "to": 3.46}}, "net_spin_moment_μB_per_formula_unit": 15.97}, "without_it_on_the_same_k_points": {"sizes_of_spin_moments_μB": {"Mn": {"from": 3.35, "to": 3.47}}, "net_spin_moment_μB_per_formula_unit": 16.0}, "list_of_orders": [{"order": "parallel spins", "energy_meV_per_magnetic_atom": 0}, {"order": "spins opposed in all of the Mn2–Mn2 pairs at 3.89 Å, none of the Mn1–Mn2 pairs at 3.89 Å, all of the Mn1–Mn1 pairs at 3.89 Å, none at 3.92 Å and none at 5.44 Å", "energy_meV_per_magnetic_atom": 28}, {"order": "spins opposed in none of the Mn2–Mn2 pairs at 3.89 Å, none of the Mn1–Mn2 pairs at 3.89 Å, none of the Mn1–Mn1 pairs at 3.89 Å, all at 3.92 Å and none at 5.44 Å", "energy_meV_per_magnetic_atom": 37}, {"order": "spins opposed in all of the Mn2–Mn2 pairs at 3.89 Å, all of the Mn1–Mn2 pairs at 3.89 Å, all of the Mn1–Mn1 pairs at 3.89 Å, all at 3.92 Å and none at 5.44 Å", "energy_meV_per_magnetic_atom": 338}]}, "ground_state": {"method": "r²SCAN", "program": "dft", "energy_above_hull_meV_per_atom": 40}, "notes_on_the_results": {"notes": ["By their coarse meshes of k-points, the list's energies can be several meV off.", "The pairs that O bridges at over 140° are Mn–O–Mn at 3.88 to 3.94 Å (151 to 158°).", "This is the lowest state found from 37 collinear starts. The list's distances and energies, per Mn, are from rougher runs with fewer k-points, on the structure relaxed from parallel spins. With the two compared states relaxed and with the full k-points, the best other state (spins opposed in all of the Mn2–Mn2 pairs at 3.89 Å, none of Mn1–Mn2 at 3.89 Å, all of Mn1–Mn1 at 3.89 Å, all at 3.92 Å and none at 5.44 Å) lies 16.5 meV per Mn higher. That state (spins opposed in all of the Mn2–Mn2 pairs at 3.89 Å, none of Mn1–Mn2 at 3.89 Å, all of Mn1–Mn1 at 3.89 Å, all at 3.92 Å and none at 5.44 Å) was relaxed from the starting structure, and keeps the unequal bonds that the first relaxation evened out. The method can wrongly favour parallel spins on even bonds, as it does in LaMnO₃, so the real crystal may be in that state. The gap depends on the magnetic order: on the k-points of the final runs in r²SCAN, an order with opposed spins at +16.5 meV per Mn has a gap of about 0.9 eV, where the given order has none. The list leaves out further states, from +55 up.", "It is a half-metal, with its gap in the minority spin."]}}